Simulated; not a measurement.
{"formula": "Nb3SiTe6", "space_group": "Pnma", "property": "Bader charges", "method": {"name": "r²SCAN+rVV10, with Bader's analysis of the density", "program": "our DFT code", "known_error": "In our tests on over 100 crystals, our DFT code's and VASP's mean charges of an element differed by 0.01 e in the median, and by about 0.3 e at most, in perchlorates, where our DFT code's match a calculation with all the electrons."}, "notes": ["Sites are numbered by element in the order of the structure's list, and are given only where an element's atoms differ by 0.05 e or more.", "A Bader charge is not an oxidation state: in a salt it's usually smaller, and in an alloy it also counts how the atoms share the space.", "Our own script averages the atoms' charges, and gives any maximum of the density on a bond between two like atoms of a non-metal or metalloid to those atoms.", "Electrons between the atoms, as in an electride, count as an atom's unless the density has a maximum there.", "The values leave out spin–orbit coupling."], "caution": "The crystal's structure or ground state is in some doubt; see the notes after the results.", "values": {"mean_charges_e": {"Nb": 1.13, "Si": -0.04, "Te": -0.56}, "charges_of_unlike_sites_e": {"Nb1": 1.12, "Nb2": 1.1, "Nb3": 1.17, "Te1": -0.54, "Te2": -0.62, "Te3": -0.51}, "mean_basin_volumes_Å3": {"Nb": 15.1, "Si": 16.1, "Te": 33.4}}, "structure": {"cell": {"a": 6.382, "b": 14.154, "c": 11.582}, "sites": [["Nb", "4c", 0.0294, 0.25, 0.1883], ["Nb", "4c", 0.3047, 0.25, 0.5319], ["Nb", "4c", 0.333, 0.25, 0.8361], ["Si", "4c", 0.4244, 0.25, 0.0748], ["Te", "8d", 0.1462, 0.1219, 0.9989], ["Te", "8d", 0.1529, 0.1165, 0.6824], ["Te", "8d", 0.201, 0.1184, 0.3449]], "relaxed_in": "r²SCAN+rVV10", "starting_structure": "a measured one from the Crystallography Open Database"}, "ground_state": {"method": "r²SCAN+rVV10", "program": "our DFT code", "energy_above_hull_meV_per_atom": 0, "magnetic_order": "ferromagnetic", "kind_of_order_is_decided_in_this_method": false}, "notes_on_the_results": {"notes": ["The remaining notes are on the crystal's structure and ground state.", "The magnetic order is undecided, since the lowest states are too close to rank with confidence. DFT often gives a metal weak moments that the real one lacks, so this one's may not be real."]}, "run_times": {"this_property": ["Our DFT code, r²SCAN+rVV10 single point with Bader charges (40 atoms, 96 k-points, spin-polarised): 4.6 min on 16 vCPUs (AMD EPYC)."]}}